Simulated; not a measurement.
{"formula": "Mg2MnSbO6", "space_group": "P2_1/m", "property": "effective masses", "method": {"name": "r²SCAN+U without spin–orbit coupling or phonons, as the bare bands' conductivity masses, averaged over each edge's carriers at 300 K", "program": "The DFT code and BoltzTraP2 26.3.1"}, "notes": ["A carrier's mass is the harmonic mean over directions.", "The distance to the next band is the least at one k-point, among the states within 0.1 eV of the edge.", "The moments are held in their order, which a real crystal may have lost at 300 K. Another order, even of nearly the same energy, can halve or double a heavy mass.", "Values are capped at 50 mₑ. A heavier mass is only rough, and the interpolation's noise can make it far too light.", "These masses can depend strongly on the U, and with the same U two codes differed by a quarter in one of our tests. Real carriers in such a crystal may hop as small polarons, which are left out.", "The remaining notes are on the crystal's structure and ground state.", "Another structure of this formula, one from Alexandria in space group P1, lies 55 meV per atom below the crystal.", "In our tests on oxides, the gap in r²SCAN with a U missed measured ones by 0.5 eV on average, and was about as often too wide as too narrow.", "r²SCAN+U can choose the wrong magnetic order, or give one to a crystal that really has none."], "caution": "Some of these results are doubtful; see the notes after them.", "structure": {"cell": {"a": 5.244, "b": 7.451, "c": 5.344, "beta": 94.72}, "sites": [["Mg", "2e", 0.0261, 0.25, 0.5694], ["Mg", "2e", 0.5331, 0.25, 0.0276], ["Mn", "2a", 0, 0, 0], ["Sb", "2d", 0.5, 0, 0.5], ["O", "2e", 0.6336, 0.25, 0.4202], ["O", "2e", 0.892, 0.25, 0.9273], ["O", "4f", 0.1687, 0.063, 0.3208], ["O", "4f", 0.3438, 0.0705, 0.8015]], "relaxed_in": "r²SCAN+U (U = 1.7 eV on Mn)", "starting_structure": "a calculated one from the Alexandria database"}, "values": {"electron_mass_mₑ": 2.0, "electron_masses_by_direction_mₑ": {"along b": 0.79, "along c": 3.8, "normal to the bc plane": "over 50"}, "electron_density_of_states_mass_mₑ": 3.6, "effective_density_of_conduction_states_at_300_K_per_cm3": 1.7e+20, "distance_to_the_next_conduction_band_of_its_spin_eV": 1.33, "hole_mass_mₑ": 4.3, "hole_masses_by_direction_mₑ": {"along c": 2.7, "along b": 3.2, "normal to the bc plane": "over 50"}, "hole_density_of_states_mass_mₑ": 4.8, "effective_density_of_valence_states_at_300_K_per_cm3": 2.6e+20, "distance_to_the_next_valence_band_of_its_spin_eV": 0.21}, "ground_state": {"method": "r²SCAN+U", "program": "dft", "energy_above_hull_meV_per_atom": 84, "magnetic_order": "antiferromagnetic"}, "notes_on_the_results": {"notes": ["Electrons: 0.79 mₑ along b, 3.81 along c and 1700 normal to the bc plane, with a harmonic mean of 1.95. Their density-of-states mass, with all bands and valleys, is 3.55 mₑ. At the edge's own wavevector, the next band of its spin lies 1.54 eV higher. Among the states within 0.1 eV of the edge, that vertical distance falls to about 1.33 eV.", "Holes: 2.70 mₑ along c, 3.17 along b and 270 normal to the bc plane, with a harmonic mean of 4.35. Their density-of-states mass, with all bands and valleys, is 4.80 mₑ. At the edge's own wavevector, the next band of its spin lies 0.41 eV lower. Among the states within 0.1 eV of the edge, that vertical distance falls to about 0.21 eV.", "The gap of these bands, 1.12 eV, is well under HSE06's, 2.51, but HSE06 can overstate the gaps of such compounds, so either may be the nearer.", "The magnetic cell is twice as large as the crystal's primitive cell. That folds the bands, so the next band can be the same one, brought from another wavevector."], "on_the_method": {"known_error": "We have no test on magnets or on bands as narrow as its holes', whose masses depend strongly on the functional and the U, and whose real carriers often hop as small polarons."}}, "run_times": {"this_property": ["r²SCAN+U single point with band energies, 6 runs (40 atoms, 96 k-points, spin-polarised): from 26 s (bands at 1 k-point) to 2.7 min (bands at 283 k-points) on 16 vCPUs (AMD EPYC), summing to 11 min.", "BoltzTraP2, band interpolation and Boltzmann transport (40 atoms, 6 bands, 539 irreducible k-points): 4 s on 4 vCPUs (AMD EPYC).", "Together these used 2.9 vCPU-hours."]}}